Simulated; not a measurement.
{"formula": "Ti2Co2Pt", "space_group": "P4/mbm", "property": "plasma frequency and Fermi velocity", "method": {"name": "r²SCAN", "program": "The DFT code and BoltzTraP2 26.3.1", "known_error": "In our tests on 28 metals, its plasma frequencies missed the measured ones by 13% in the median and were mostly too high, most of all in the magnets Fe and FeSn, at 1.7 and 2.6 times the measured."}, "notes": ["BoltzTraP2 interpolated the bands from 1665 irreducible k-points. The sums over the Fermi surface are at 300 K, without spin–orbit coupling. The plasma frequency is Drude's, unscreened. All electrons are taken to have one mean free path λ, which isn't calculated. Correlations that make electrons heavier are left out.", "These are the figures of the magnetic order that is given, and can change much with that order.", "The remaining notes are on the crystal's structure and ground state.", "r²SCAN puts the magnetic metals Cr, Fe and Co too low in energy beside many of their compounds, so one that has been made can seem unstable, most of all where that element is among its competing phases.", "r²SCAN can give a metal moments that are too large, or that the real one lacks, and can choose the wrong order."], "values": {"plasma_frequency_eV": 2.81, "rms_fermi_velocity_1e5_m_per_s": 2.81, "resistivity_times_mean_free_path_1e-16_ohm_m2": 19.2, "lowest_plasma_frequency_eV": 2.45, "highest_plasma_frequency_eV": 3.43, "resistivity_times_mean_free_path_along_best_axis_1e-16_ohm_m2": 14.7, "resistivity_times_mean_free_path_along_worst_axis_1e-16_ohm_m2": 22.7}, "structure": {"cell": {"a": 6.752, "c": 2.948}, "sites": [["Ti", "4g", 0.1801, 0.6801, 0], ["Co", "4h", 0.3793, 0.8793, 0.5], ["Pt", "2b", 0, 0, 0.5]], "relaxed_in": "r²SCAN", "starting_structure": "a calculated one from the Alexandria database"}, "ground_state": {"method": "r²SCAN", "program": "dft", "energy_above_hull_meV_per_atom": 77, "magnetic_order": "antiferromagnetic"}, "notes_on_the_results": {"notes": ["The plasma frequency is 2.45 eV in the ab plane and 3.43 along c, with a root mean square of 2.81. On their own k-mesh, these sums have 0.52 states per eV and atom at the Fermi level.", "The resistivity times λ is 22.7 × 10⁻¹⁶ Ω m² in the ab plane and 14.7 along c, with a harmonic mean of 19.2."]}, "run_times": {"this_property": ["r²SCAN single point with band energies, 11 runs (10 atoms, 648 k-points, spin-polarised): from 24 s (bands at 108 k-points) to 41 s (bands at 320 k-points) on 16 vCPUs (AMD EPYC), summing to 5.5 min.", "BoltzTraP2, band interpolation and Boltzmann transport, 4 runs (10 atoms, 18 bands): from 5 s (256 irreducible k-points) to 16 s (1,665 irreducible k-points) on 4 vCPUs (AMD EPYC), summing to 34 s.", "Together these used 91 vCPU-minutes."]}}